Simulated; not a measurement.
{"formula": "Ca4PNSe", "space_group": "Cmcm", "property": "surface energy and band edges", "of": {"face": "(0 0 1)", "termination": "half a plane of Ca, with Ca2PNSe at 1.64 Å beneath it as cut"}, "method": {"name": "r²SCAN on a slab, with HSE06 for the band edges that are marked so", "program": "dft", "known_error": "In our tests on ten faces, ionisation energies were on average 0.4 eV off in HSE06 and 0.8 in r²SCAN, and up to 1.1 and 1.7 too low (MgO), and seven faces' affinities 0.3 and 0.4 eV off on average, and up to 0.9 and 1.2; the surface energy is untested."}, "notes": ["The band edges are the crystal's own, and leave out the face's states in the gap.", "The cut leaves half of one plane on each side, and a face that ends in a whole plane can have very different values.", "The cut breaks 8.2 Ca–P (3.09 to 3.30 Å), 8.2 Ca–Se (3.13 to 3.28 Å) and 4.1 Ca–N (2.31 Å) bonds per nm², for the two new faces together.", "The slab is bare and stoichiometric. A learned potential (PET-OMat) chose its cut and starting positions, from which r²SCAN relaxed it, with its middle held. A reconstruction may have been missed.", "The remaining notes are on the crystal's structure and ground state.", "The gap in r²SCAN is typically 20 to 30% too narrow, by our tests."], "caution": "Some of these results are doubtful; see the notes after them.", "structure": {"cell": {"a": 6.533, "b": 14.912, "c": 6.539}, "sites": [["Ca", "4c", 0, 0.0811, 0.25], ["Ca", "4c", 0, 0.4107, 0.25], ["Ca", "8d", 0.25, 0.25, 0], ["P", "4c", 0, 0.8876, 0.25], ["N", "4c", 0, 0.2516, 0.25], ["Se", "4c", 0, 0.6082, 0.25]], "relaxed_in": "r²SCAN", "starting_structure": "a calculated one from the Alexandria database", "slab": {"atoms": 42, "thickness_A": 19.6, "surface_cell": {"a": 6.53, "b": 8.14, "gamma": 113.7}}}, "values": {"surface_energy_J_per_m2": 0.75, "ionisation_energy_eV": 2.0, "electron_affinity_eV": 0.85, "ionisation_energy_hse06_eV": 2.3, "electron_affinity_hse06_eV": 0.61, "gap_at_face_eV": 1.0, "empty_surface_states_below_conduction_bottom_eV": 0.15, "tensile_surface_stress_averaged_over_directions_N_per_m": 0.6, "outer_atoms_move_out_from_slab_middle_A": {"Ca": -0.36}}, "ground_state": {"method": "r²SCAN", "program": "dft", "energy_above_hull_meV_per_atom": 35, "magnetic_order": "none"}, "notes_on_the_results": {"notes": ["The lowest of the face's empty states lies only 1.00 eV under the vacuum level, and so may reach well outside the face.", "The surface stress isn't converged with thickness: a thinner slab gives 0.2 N/m."]}, "run_times": {"this_property": ["The learned potential PET-OMat, first guess at the structure, which DFT may not use (14 atoms): 8 s on 4 vCPUs (Intel Xeon).", "The learned potential PET-OMat, screening and relaxations of candidate slabs, 4 runs: from 78 s (at most 200 atoms, 1 face) to 4.4 min (at most 128 atoms, 13 faces) on 16 vCPUs, summing to 8.9 min.", "r²SCAN relaxation in a fixed cell, 6 runs (cell with vacuum): from 13 s (28 atoms, 9 k-points, 4 steps) to 38 s (42 atoms, 12 k-points, 6 steps) on 16 vCPUs, summing to 2.2 min.", "r²SCAN single point, 7 runs: from 12 s (14 atoms, 4×4×4 k-mesh) to 35 s (28 atoms, 16 k-points, cell with vacuum) on 4 vCPUs, summing to 2.8 min.", "r²SCAN single point, 5 runs (cell with vacuum): from 16 s (28 atoms, 16 k-points) to 38 s (42 atoms, 20 k-points) on 16 vCPUs (AMD EPYC), summing to 2.1 min.", "r²SCAN single point with band energies, 3 runs (42 atoms, cell with vacuum): from 36 s (16 k-points, bands at 16 k-points) to 61 s (20 k-points, bands at 16 k-points) on 16 vCPUs, summing to 2.5 min.", "r²SCAN single point with band energies, 2 runs (14 atoms, bands at 1 k-point): 10 s (36 k-points) and 12 s (48 k-points) on 4 vCPUs (AMD EPYC).", "HSE06 single point (14 atoms, 48 k-points): 25 s on 16 vCPUs (AMD EPYC).", "HSE06 single point, 3 runs (28 atoms, cell with vacuum): from 24 s to 67 s (both of those: 4 k-points) on 16 vCPUs, summing to 2.6 min.", "Together these used 5.2 vCPU-hours.", "These runs were for 3 cuts of its faces together."]}}